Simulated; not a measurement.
{"material": "amorphous SiO₂/largely crystalline HfO₂ with an oxide layer of 75% Ce and 25% Eu", "family": "dipole layers between amorphous silica and largely crystalline hafnia", "design": {"dopant": "Eu", "codopant": "Ce", "share": 75}, "added_cations_1e14_per_cm2": {"Ce": 5.44, "Eu": 1.81}, "method": "Learned potentials made this structure. NEP89 quenched the two films, and PET-MAD relaxed them, and then, with every mass set to 25 u, melted the middle of the stack at 5000 K, held it at 3200 K for 4.5 ps, cooled it to 1400 K in 9 ps and then to 100 K, and relaxed it. r²SCAN in VASP at 420 eV (PAW, Γ point, dipole correction) then relaxed it for up to 12 steps, towards 0.12 eV/Å. Atoms tagged 0 stayed where the potentials put them, and those tagged 2 moved as one body. A threshold shift is the vacuum step of a blank, which is the same stack with a layer of HfO₂, less this stack's. The learned potential is poor for open 4f shells, so it melted Y in place of Eu, and only the DFT relaxation tells the two apart. There Eu is trivalent, with its 4f electrons held in the core, so their levels are left out of the gap. Our DFT code has no PAW file of Eu, Gd or Yb with 4f in the core, so VASP calculated these cells. The undoped ones are our DFT code's.", "check_against_measurements": "This method missed its check: for six elements, differences between mean shifts were 0.32 V off, where 0.25 was allowed and predicting no change gives 0.44. That supports a large change's direction, and not its size. The other quantities are unchecked. No measured shift was compared for Ce. No measured shift was compared for Eu.", "limits": "There is no silicon channel, gate metal or fixed charge, and the layer was put at the interface by hand. The potentials have no explicit long-range electrostatics. PET-MAD's energies favour large dipoles more than r²SCAN's do, so it probably exaggerates differences between layers. The slab's free faces can set its gap. The melt's height is fixed by an assumed volume for each oxide, which the added thickness mostly repeats.", "note": "This is one small glass. Its step scatters from glass to glass by 0.6 to 1.2 V, depending on the layer, so only the mean of many is a prediction. A state's shares are of its weight inside VASP's PAW spheres, and another division would give other shares.", "zero_of_the_shifts": "The blank only adds HfO₂ to HfO₂, which should shift nothing, yet its vacuum step lies 0.26 ± 0.05 V from that of the stack with no layer, for an unknown cause. So the zero of these shifts is unsure by about that much, and those from the blank were mostly more negative than the measured ones.", "threshold_shift_of_all_cells_V": {"mean": -0.483, "standard_error": 0.062, "cells": 123, "mean_from_the_stack_with_no_layer": -0.203}, "r2SCAN": {"vacuum_step_hafnia_less_silica_eV": -1.291, "slab_gap_eV": 1.81, "highest_filled_state_shares": {"O": 0.89, "Si": 0.0, "Hf": 0.05, "Ce": 0.05, "Eu": 0.01}, "lowest_empty_state_shares": {"O": 0.01, "Si": 0.0, "Hf": 0.0, "Ce": 0.99, "Eu": 0.0}, "threshold_shift_V": -0.369, "largest_force_left_eV_per_angstrom": 0.252, "dopants": {"Ce": {"effective_coordination_number": 4.79, "oxygen_bond_angstrom": 2.211, "share_of_its_oxygens_on_Si": 0.57, "share_of_its_oxygens_on_Hf": 0.26}, "Eu": {"effective_coordination_number": 6.13, "oxygen_bond_angstrom": 2.33, "share_of_its_oxygens_on_Si": 0.18, "share_of_its_oxygens_on_Hf": 0.73}}, "Si_O_Si_bridges": 40, "oxygens_on_one_Si": 16, "O_O_bonds": 0}, "structure_from_the_learned_potentials": {"cell_angstrom": [10.5, 10.5, 29.0], "elements": "O O O O O O Si O O O O Si O Si O O O O O O Si Si O O O Si O O Si Si O O Si O O O Si Si O O O Si O Si O Si O O O O O Si Si Si O O Si Si O Si O Si O Si O O O Si O O O Si O Hf Hf O O Hf O Hf Hf O O Hf O O Hf O O O O O Hf Hf Hf O O O O O O Hf O Hf O O O Hf O Hf O Hf Hf Hf O O Hf O O O O O O Hf O O O O O O O O Hf O O O Hf Hf O O Hf Hf O O O Ce O O Eu O O O O Ce O Ce O Eu O O O Ce O Ce O O Ce", "tags": "01110010100100101010101110010100001011001011010001100111001001001101110112221122112222222111111122212222122211122111112121111222112112212122211111111111111111111111111", "positions_angstrom": [[5.513, 0.102, 5.342], [9.843, 0.765, 9.758], [7.359, 2.293, 18.295], [6.418, 7.375, 10.172], [1.048, 9.253, 6.105], [4.401, 6.578, 8.23], [4.365, 3.393, 9.486], [0.268, 1.223, 5.3], [1.603, 1.313, 11.19], [9.171, 1.807, 7.287], [7.974, 6.078, 5.172], [5.683, 0.877, 11.101], [6.774, 4.021, 6.151], [9.333, 6.546, 7.914], [1.83, 5.551, 13.411], [2.059, 8.61, 8.419], [9.59, 2.055, 12.013], [5.366, 3.629, 8.232], [9.029, 6.452, 9.495], [2.837, 3.448, 8.792], [5.151, 7.64, 9.172], [8.251, 4.642, 5.951], [4.607, 4.606, 10.544], [7.889, 6.266, 11.967], [6.306, 3.821, 12.542], [6.03, 10.327, 8.356], [4.247, 4.987, 6.188], [6.462, 0.186, 9.842], [10.263, 1.562, 8.439], [2.15, 7.453, 9.678], [8.074, 7.434, 7.359], [4.642, 2.486, 5.933], [9.298, 1.867, 5.667], [9.106, 3.44, 5.229], [1.386, 2.892, 13.628], [2.879, 0.58, 5.841], [0.008, 0.988, 11.249], [10.363, 8.49, 11.748], [4.71, 0.629, 7.815], [7.489, 8.835, 5.246], [3.603, 3.581, 12.713], [4.408, 0.924, 6.225], [1.136, 7.964, 10.828], [1.006, 2.083, 14.996], [7.22, 0.104, 7.302], [4.891, 4.45, 12.167], [5.75, 8.758, 8.119], [9.016, 5.047, 7.34], [2.831, 7.26, 6.285], [1.504, 4.079, 11.191], [4.606, 10.26, 11.652], [1.318, 0.357, 6.221], [1.547, 7.996, 7.011], [1.534, 4.119, 9.569], [10.085, 1.96, 18.003], [1.78, 5.856, 9.33], [7.268, 7.373, 5.926], [4.265, 6.544, 6.608], [6.697, 1.131, 12.328], [5.257, 3.793, 6.62], [1.049, 0.831, 7.758], [7.218, 4.656, 16.59], [5.643, 7.14, 5.966], [7.098, 10.354, 5.69], [4.786, 2.076, 10.394], [3.774, 7.788, 10.18], [0.276, 7.023, 7.294], [2.037, 4.127, 12.75], [1.685, 0.608, 14.755], [0.323, 3.142, 8.97], [8.124, 0.929, 5.029], [8.041, 7.112, 10.638], [0.407, 4.491, 18.441], [0.336, 1.943, 23.541], [0.337, 7.198, 23.539], [5.589, 3.096, 23.962], [7.699, 10.31, 18.178], [9.036, 3.589, 18.699], [9.09, 8.347, 23.964], [9.087, 9.782, 22.435], [0.119, 0.828, 19.77], [2.199, 8.828, 16.561], [2.082, 8.345, 23.965], [7.336, 7.199, 23.544], [7.336, 0.693, 21.954], [3.836, 0.693, 21.952], [2.087, 4.532, 22.442], [5.587, 8.347, 23.971], [9.087, 5.905, 23.912], [7.222, 4.917, 18.303], [1.865, 5.927, 16.324], [1.96, 1.97, 19.54], [0.531, 5.982, 19.809], [1.804, 8.778, 18.498], [7.381, 0.901, 19.882], [5.622, 4.713, 20.28], [7.34, 3.42, 22.148], [3.837, 5.944, 21.957], [0.34, 5.936, 21.959], [8.594, 3.77, 16.637], [0.338, 3.41, 22.15], [3.836, 7.195, 23.543], [5.584, 0.655, 23.909], [2.086, 9.78, 22.434], [0.183, 9.991, 18.16], [0.336, 8.66, 22.141], [2.089, 5.903, 23.914], [5.588, 4.536, 22.438], [7.771, 7.667, 18.559], [3.788, 0.803, 19.784], [4.328, 0.758, 14.303], [5.586, 9.784, 22.44], [9.09, 4.534, 22.441], [5.467, 3.304, 18.447], [6.56, 8.419, 13.592], [9.066, 5.174, 20.19], [2.101, 3.365, 18.106], [3.756, 4.541, 18.338], [2.085, 3.092, 23.97], [9.062, 2.232, 20.256], [3.837, 3.418, 22.153], [5.884, 3.762, 16.53], [7.165, 6.02, 15.781], [3.84, 5.852, 19.877], [2.354, 7.156, 19.602], [9.086, 0.653, 23.908], [3.838, 8.667, 22.155], [0.336, 0.686, 21.956], [9.671, 7.527, 15.905], [3.701, 9.82, 18.424], [7.336, 5.946, 21.96], [9.921, 1.961, 15.126], [9.18, 8.694, 17.443], [9.087, 3.095, 23.967], [5.585, 5.905, 23.912], [5.686, 10.011, 20.241], [7.337, 1.949, 23.537], [7.142, 6.24, 19.81], [7.336, 8.667, 22.153], [2.085, 0.65, 23.906], [3.836, 1.945, 23.538], [8.594, 1.392, 16.578], [1.934, 10.023, 20.266], [9.066, 10.117, 20.38], [8.912, 8.459, 10.968], [6.444, 10.409, 14.481], [0.09, 10.064, 12.066], [7.268, 1.795, 15.102], [3.406, 0.25, 16.268], [2.109, 4.723, 20.357], [5.49, 1.976, 20.011], [10.286, 7.686, 13.141], [3.969, 1.949, 17.944], [4.697, 7.979, 12.496], [3.037, 8.731, 13.414], [2.8, 0.585, 12.823], [5.343, 7.142, 19.437], [5.867, 8.979, 18.259], [4.757, 5.943, 12.778], [5.417, 9.777, 16.256], [0.05, 7.517, 18.645], [8.373, 6.76, 14.091], [8.518, 10.005, 15.874], [1.452, 7.123, 14.976], [1.835, 2.606, 16.306], [8.943, 4.745, 13.961], [8.139, 2.96, 13.265]]}, "structure_after_r2SCAN": {"cell_angstrom": [10.5, 10.5, 29.0], "elements": "O O O O O O Si O O O O Si O Si O O O O O O Si Si O O O Si O O Si Si O O Si O O O Si Si O O O Si O Si O Si O O O O O Si Si Si O O Si Si O Si O Si O Si O O O Si O O O Si O Hf Hf O O Hf O Hf Hf O O Hf O O Hf O O O O O Hf Hf Hf O O O O O O Hf O Hf O O O Hf O Hf O Hf Hf Hf O O Hf O O O O O O Hf O O O O O O O O Hf O O O Hf Hf O O Hf Hf O O O Ce O O Eu O O O O Ce O Ce O Eu O O O Ce O Ce O O Ce", "tags": "01110010100100101010101110010100001011001011010001100111001001001101110112221122112222222111111122212222122211122111112121111222112112212122211111111111111111111111111", "positions_angstrom": [[5.513, 0.102, 5.342], [9.719, 0.775, 9.714], [6.884, 2.678, 18.091], [6.438, 7.334, 10.102], [1.048, 9.253, 6.105], [4.401, 6.578, 8.23], [4.349, 3.411, 9.478], [0.268, 1.223, 5.3], [1.372, 1.541, 11.106], [9.171, 1.807, 7.287], [7.974, 6.078, 5.172], [5.622, 0.89, 11.069], [6.774, 4.021, 6.151], [9.333, 6.546, 7.914], [1.817, 5.864, 13.365], [2.059, 8.61, 8.419], [9.361, 2.036, 12.007], [5.366, 3.629, 8.232], [9.06, 6.448, 9.492], [2.837, 3.448, 8.792], [5.146, 7.638, 9.173], [8.251, 4.642, 5.951], [4.551, 4.616, 10.554], [7.835, 6.16, 11.885], [6.101, 3.826, 12.625], [6.03, 10.327, 8.356], [4.247, 4.987, 6.188], [6.438, 0.208, 9.84], [10.263, 1.562, 8.439], [2.14, 7.45, 9.658], [8.074, 7.434, 7.359], [4.642, 2.486, 5.933], [9.298, 1.867, 5.667], [9.106, 3.44, 5.229], [0.935, 3.349, 13.549], [2.879, 0.58, 5.841], [-0.179, 1.047, 11.216], [10.352, 8.503, 11.731], [4.71, 0.629, 7.815], [7.489, 8.835, 5.246], [3.368, 3.737, 12.716], [4.408, 0.924, 6.225], [1.121, 7.941, 10.825], [0.612, 2.308, 14.75], [7.22, 0.104, 7.302], [4.733, 4.507, 12.194], [5.75, 8.758, 8.119], [9.016, 5.047, 7.34], [2.831, 7.26, 6.285], [1.383, 4.299, 11.138], [4.56, 10.27, 11.644], [1.318, 0.357, 6.221], [1.547, 7.996, 7.011], [1.515, 4.155, 9.522], [9.584, 2.342, 17.789], [1.789, 5.877, 9.238], [7.268, 7.373, 5.926], [4.265, 6.544, 6.608], [6.624, 1.225, 12.273], [5.257, 3.793, 6.62], [1.049, 0.831, 7.758], [6.78, 4.994, 16.358], [5.643, 7.14, 5.966], [7.098, 10.354, 5.69], [4.686, 2.073, 10.393], [3.761, 7.787, 10.179], [0.276, 7.023, 7.294], [1.849, 4.4, 12.708], [1.324, 0.882, 14.381], [0.319, 3.148, 8.946], [8.124, 0.929, 5.029], [8.016, 7.061, 10.6], [-0.073, 4.843, 18.308], [-0.125, 2.454, 23.302], [-0.124, 7.708, 23.3], [5.128, 3.607, 23.723], [7.299, 10.737, 17.939], [8.578, 3.994, 18.486], [8.629, 8.858, 23.724], [8.626, 10.293, 22.196], [-0.302, 1.316, 19.522], [1.821, 8.893, 16.432], [1.62, 8.856, 23.726], [6.875, 7.71, 23.305], [6.875, 1.204, 21.715], [3.375, 1.204, 21.713], [1.626, 5.042, 22.203], [5.126, 8.858, 23.732], [8.626, 6.416, 23.673], [6.804, 5.308, 18.06], [1.447, 5.587, 16.323], [1.499, 2.472, 19.203], [0.082, 6.378, 19.608], [1.372, 9.209, 18.355], [6.923, 1.33, 19.667], [5.19, 5.167, 20.063], [6.879, 3.93, 21.908], [3.375, 6.455, 21.718], [-0.122, 6.447, 21.72], [8.13, 4.068, 16.405], [-0.123, 3.921, 21.911], [3.375, 7.706, 23.304], [5.122, 1.166, 23.67], [1.624, 10.291, 22.195], [-0.235, 10.396, 17.915], [-0.125, 9.171, 21.902], [1.628, 6.414, 23.674], [5.127, 5.047, 22.199], [7.367, 8.049, 18.34], [3.244, 1.358, 19.518], [4.055, 1.116, 14.081], [5.125, 10.295, 22.201], [8.629, 5.045, 22.202], [5.016, 3.716, 18.226], [6.317, 8.547, 13.442], [8.599, 5.61, 19.974], [1.671, 3.958, 17.612], [3.364, 4.97, 18.151], [1.623, 3.603, 23.731], [8.61, 2.698, 20.035], [3.376, 3.929, 21.914], [5.416, 4.162, 16.294], [6.782, 6.367, 15.557], [3.403, 6.284, 19.665], [1.921, 7.585, 19.377], [8.624, 1.164, 23.668], [3.376, 9.178, 21.915], [-0.125, 1.197, 21.717], [9.436, 7.783, 15.809], [3.2, 10.304, 18.21], [6.874, 6.456, 21.72], [9.531, 2.164, 14.966], [8.798, 9.038, 17.265], [8.626, 3.606, 23.728], [5.124, 6.416, 23.673], [5.28, 10.478, 20.015], [6.876, 2.46, 23.298], [6.704, 6.63, 19.58], [6.875, 9.178, 21.914], [1.624, 1.161, 23.667], [3.374, 2.456, 23.299], [8.137, 1.676, 16.462], [1.467, 10.519, 20.048], [8.627, 10.597, 20.144], [8.864, 8.408, 11.022], [6.147, 10.642, 14.279], [0.078, 10.096, 11.945], [6.903, 2.056, 14.942], [2.979, 0.625, 16.028], [1.67, 5.213, 20.157], [4.991, 2.436, 19.797], [10.236, 7.775, 13.162], [3.568, 2.392, 17.666], [4.384, 8.035, 12.566], [2.818, 9.002, 13.404], [2.654, 0.727, 12.588], [4.914, 7.546, 19.216], [5.421, 9.379, 18.047], [4.713, 6.016, 12.771], [4.966, 10.021, 15.975], [-0.362, 7.935, 18.477], [8.105, 7.001, 13.94], [8.098, 10.244, 15.678], [1.064, 7.18, 15.082], [1.448, 2.697, 16.095], [8.834, 5.038, 14.022], [8.05, 3.216, 13.26]]}, "run_times": ["melt and quench of 2 cells with the learned potential PET-MAD, 64 runs (167 atoms): 2,068 to 5,262 s each on 4 vCPUs (AMD EPYC, Intel Xeon).", "r²SCAN relaxation in VASP, 128 runs (167 atoms): 1,281 to 13,931 s each on 16 vCPUs (AMD EPYC, Intel Xeon).", "HSE06 single point in VASP, 4 runs (167 atoms): 1,666 to 3,541 s each on 16 vCPUs (AMD EPYC, Intel Xeon)."]}